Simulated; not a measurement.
{"formula": "CaAg2SiSe4", "space_group": "I222", "property": "self-trapping of a carrier as a small polaron", "of": {"carrier": "electron"}, "method": {"name": "r²SCAN+rVV10 supercell at one k-point, searched from several distortions in PBEsol, with the carrier's self-interaction avoided by taking its energy from an orbital of the distorted, neutral cell and its forces from a run with a twentieth of it, and corrected for the cell's size", "program": "VASP 6.6.1, with our DFT code for the permittivities, and pydefect 0.10.1 for the correction", "known_error": "In 34 cases in oxides and halides, of which only three were free holes, it agreed with measurement on whether a carrier traps itself."}, "notes": ["A starting distortion around a single atom was calculated for Ag, Si and Ca, and for no other element.", "The remaining notes are on the crystal's structure and ground state.", "r²SCAN+rVV10 puts Cu's and Ag's filled d levels too high, so such a compound's gap is typically 0.6 to 1.1 eV too narrow, and can close."], "values": {"trapping_energy_eV": 0.0}, "structure": {"cell": {"a": 7.099, "b": 7.331, "c": 7.322}, "sites": [["Ag", "4g", 0, 0.2983, 0], ["Ca", "2b", 0.5, 0, 0], ["Si", "2c", 0, 0, 0.5], ["Se", "8k", 0.1851, 0.1773, 0.318]], "relaxed_in": "r²SCAN+rVV10", "starting_structure": "a calculated one, made by putting other elements into a structure from the Materials Project or the Crystallography Open Database and relaxing it with the learned potential PET-OMat"}, "ground_state": {"method": "r²SCAN+rVV10", "program": "our DFT code", "energy_above_hull_meV_per_atom": 42, "magnetic_order": "none"}, "notes_on_the_results": {"notes": ["The supercell has 48 atoms, and its images lie 10.4 Å apart. In that cell, at one mean-value k-point, away from Γ, VASP relaxed four starting distortions with PBEsol, in which none bound the electron, and then the likeliest of them with r²SCAN+rVV10. In r²SCAN+rVV10, at that k-point, the undistorted cell's lowest empty orbital is 53% on Ag and 40% on Se, counting only what lies within spheres about the atoms, which would miss much of it if it is s-like.", "No self-trapped electron was found. Held on and around one Si (one with 4 Se neighbours), it costs 0.68 eV more than a free electron at the conduction-band bottom, and is on the verge of spreading out. So the trapping energy is given as 0. A large polaron, wider than the cell, isn't ruled out."]}, "run_times": {"this_property": ["Our DFT code, r²SCAN single point, 2 runs (8 atoms): 9 s (4×4×4 k-mesh) and 13 s (192 k-points) on 4 vCPUs (AMD EPYC).", "Our DFT code, r²SCAN single point with band energies, 2 runs (8 atoms, 108 k-points): 13 s (bands at 8 k-points) and 32 s (bands at 102 k-points) on 4 vCPUs (AMD EPYC).", "Our DFT code, r²SCAN DFPT Γ-point phonons, permittivity and Born charges with their ground state (8 atoms, 108 k-points, 500-point k-mesh for the density and further k-points of its own for the field's response): 3.3 min on 4 vCPUs (AMD EPYC 9R45).", "pydefect, finite-size charge corrections: 2 s on 4 vCPUs (Intel Xeon)."]}}